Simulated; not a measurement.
{"formula": "AgHBr", "space_group": "Fmmm", "property": "relaxed structure and formation energy", "method": {"name": "r²SCAN+rVV10", "program": "dft", "known_error": "On layered crystals in our tests, it missed measured formation enthalpies by 0.08 eV per atom and volumes by 1.9% on average. Its competing phases and elements may have used any of our builds. Put on one zero, their energies agreed within 0.13 meV per atom in nine of ten, but about one magnetic run in fifty ended in another state."}, "notes": ["A learned potential took the relaxation's first steps, and DFT finished it. No distortion of lower symmetry was looked for, except any that an order of spins or orbitals brings, so the crystal may be unstable against one.", "The hull is built from a list of measured and predicted phases of these elements, in the same method. Most of those were relaxed by a learned potential and then loosely by DFT, which in a few left the potential's cell as it was.", "In our tests the cohesive energies of 22 transition metals missed by 0.4 eV per atom on average, and a compound carries its elements' errors in proportion.", "The formation energy leaves out zero-point energy, which matters with so much hydrogen.", "The formation energy is relative to fcc Ag, H₂ molecules and solid Br₂.", "Our list of phases has no other structure of this formula, so none was compared.", "r²SCAN+rVV10 puts Cu's and Ag's filled d levels too high, so such a compound's gap is typically 1 to 2 eV too narrow, and can close."], "structure": {"cell": {"a": 5.974, "b": 6.001, "c": 14.435}, "sites": [["Ag", "8f", 0.25, 0.25, 0.25], ["H", "8g", 0.0624, 0, 0], ["Br", "8i", 0, 0, 0.3717]], "relaxed_in": "r²SCAN+rVV10", "before_relaxation": {"source": "a calculated one from the Open Quantum Materials Database", "space_group": "Fmmm", "cell": {"a": 6.112, "b": 6.21, "c": 14.396}, "sites": [["Ag", "8f", 0.25, 0.25, 0.25], ["H", "8g", 0.0611, 0, 0], ["Br", "8i", 0, 0, 0.3693]]}}, "values": {"formation_energy_eV_per_atom": -0.233, "energy_above_hull_meV_per_atom": 59, "cohesive_energy_eV_per_atom": 2.56, "band_gap_eV": 2.3, "gap_is_direct": false, "least_direct_gap_eV": 2.42, "density_g_per_cm3": 4.85, "volume_Å3_per_atom": 21.56, "magnetic_order": "none", "dimensions_of_bonding": 2, "is_polar": false, "nearest_neighbours_Å": {"H–H": 0.75, "Ag–Br": 2.75}, "neighbours": {"Ag": "4 Br at 2.75 Å and 4 Ag (2 at 2.99 and 2 at 3.00 Å) [AgBr₄ tetrahedron, angles 101 to 114°]", "H": "1 H at 0.75 Å", "Br": "4 Ag at 2.75 Å"}, "lowest_mixture_of_other_formulas": [{"formula": "AgBr", "space_group": "Fm-3m", "share_of_atoms": 0.667, "formation_energy_eV_per_atom": -0.436, "structure_is_from": "the Materials Project"}, {"formula": "H2", "space_group": "I4/mmm", "share_of_atoms": 0.333, "formation_energy_eV_per_atom": -0.004, "structure_is_from": "the Materials Project"}], "energy_above_that_mixture_meV_per_atom": 59}, "notes_on_the_results": {"notes": ["Through its 4 Br, Ag shares edges with 4 Ag, and corners with 4 Ag (Ag–Br–Ag 101°).", "The strongest bonds, judged by their lengths, form layers and separate H₂ groups, and the shortest contact between those is H–Br at 3.20 Å. Between atoms other than H it is Br–Br at 3.70 Å.", "No moments survive from a start with parallel spins.", "The band gap is indirect, from the zone-boundary point k = (0, 0, 1) to Γ. The least direct gap lies at Γ. Here k is in the reciprocal axes of the conventional cell."]}, "run_times": {"relaxation_and_ground_state": ["The learned potential PET-MAD, first guess at the structure, which DFT may not use (6 atoms): 10 s on 4 vCPUs (Intel Xeon).", "r²SCAN+rVV10 single point (6 atoms, 75 k-points, spin-polarised): 8 s on 4 vCPUs (Intel Xeon).", "r²SCAN+rVV10 relaxation (6 atoms, 75 k-points, 8 steps): 14 s on 4 vCPUs (Intel Xeon).", "r²SCAN+rVV10 relaxation (6 atoms, 320 k-points, 3 steps): 9 s on 16 vCPUs (Intel Xeon).", "r²SCAN+rVV10 single point with band energies, 2 runs (6 atoms, 64 k-points): 7 s (bands at 8 k-points) and 9 s (bands at 87 k-points) on 4 vCPUs (Intel Xeon).", "Together these used 5.6 vCPU-minutes."]}}